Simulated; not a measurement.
{"material": "Al₀.₅Ga₀.₅As₀.₄₃₇₅P₀.₅₆₂₅/Zn₀.₁₂₅Cd₀.₂₅Mg₀.₆₂₅S on Ge(110)", "family": "junctions between semiconductors of different families", "design": {"substrate": "Ge", "face": "110", "first": "Al0.5Ga0.5As0.4375P0.5625", "second": "Zn0.125Cd0.25Mg0.625S"}, "junction": "Al₀.₅Ga₀.₅As₀.₄₃₇₅P₀.₅₆₂₅/Zn₀.₁₂₅Cd₀.₂₅Mg₀.₆₂₅S on Ge(110)", "substrate": "Ge", "face": "110", "method": "VASP. Each layer is strained to the substrate's lattice and relaxed in r²SCAN+rVV10. Its band edges are HSE06's, plus the shift that spin–orbit coupling gives the valence edge in r²SCAN. A superlattice of the two, relaxed in r²SCAN, lines them up. An alloy's conduction edge is the centre of its lowest unfolded valley. Its valence edge comes from the centre of its cell's three top levels, split again by the standard three-band formula, with its parents' calculated splitting under this strain and the cell's own strength of spin–orbit coupling.", "check_against_measurements": {"summary": "Against 14 measured junctions between families, the barrier for holes missed by 0.38 eV on average and by up to 0.75. Ten have germanium or its tin alloy as one side, six of them from one laboratory, and all ten steps came out too large in size. Only two join a III–V to a II–VI, and both came out about 0.2 eV too small. The other two, with silicon and copper chloride, came out 0.6 eV too small, and silicon-rich layers were left out of these rules after that was seen. Ten were measured on (001), where the offset depends on the interface's make-up, and all were calculated on (110). Barriers for electrons missed by 0.34 on average, their changes were no better than predicting none, and the gaps weren't scored.", "properties": {"barrier for holes": {"bar": "missed, with values 0.38 eV off on average against a bar of 0.34, though its error in a change is 0.17 where predicting no change has 0.49", "least_change_taken_as_resolved": "0.65 eV"}}, "failed": {"barrier for electrons": "an error in a change of 0.34 eV, against a bar of 0.17 and 0.33 for predicting no change"}}, "limits": "The atoms are at rest and the interfaces abrupt. Each layer is taken as coherent and uniform, whether or not it could be grown so. This method's gaps are mostly too small, by up to about 0.3 eV in cubic III–V compounds, 0.5 in cubic II–VI ones and 0.9 in ZnO, so it can close a narrow gap that is really open. Real interfaces between families mix and dope each other, which is left out. Against the centre of the top levels in cells of 256 atoms, in r²SCAN without spin–orbit coupling, an alloy's valence edge was mostly within 0.04 eV, but up to 0.12 too low in alloys of very unlike anions, whose highest, partly localised level lay up to 0.18 above it. The small cell also mixes the valleys, so the conduction edge can lie 0.3 eV above the cell's lowest level, and is then uncertain by about 0.1.", "definition": "A barrier is the step in energy that a carrier meets in passing from the first layer into the second, as the mean of the superlattice's two interfaces. For electrons it is the second layer's conduction edge less the first's, and for holes the first layer's valence edge less the second's.", "barriers_eV": {"HSE06": {"electrons": -0.291, "holes": 1.865}, "HSE06 with spin–orbit coupling": {"electrons": -0.291, "holes": 1.875}}, "alignment_as_calculated": "of type II, with electrons in the second layer and holes in the first, whose edges lie 1.68 eV apart, though its smaller barrier is near enough to zero for the method's error to change the type", "first_layer": {"material": "Al0.5Ga0.5As0.4375P0.5625", "cell": "one special quasirandom structure of 32 atoms", "unstrained_a_by_Vegards_law_A": 5.541, "mean_strain_in_plane_percent": 1.97, "strain_along_growth_axis_percent": -1.06, "mean_tensile_stress_in_plane_GPa": 3.4, "mean_bond_lengths_A": {"Al–As": 2.461, "Al–P": 2.393, "Ga–As": 2.459, "Ga–P": 2.395}, "band_gap_eV": {"HSE06": 2.001, "HSE06 with spin–orbit coupling": 1.975}, "HSE06_valleys_above_conduction_edge_eV": {"X": [0.0, 0.0, 0.0], "Δ": [0.08, 0.08, 0.1], "L": [0.26, 0.22, 0.49, 0.5], "Γ": [0.37]}, "splitting_of_top_two_valence_bands_from_its_parents_under_this_strain_eV": 0.181, "small_cells_own_highest_level_above_the_valence_edge_eV": 0.004, "structure_before_relaxing": {"cell_A": [[7.99, 0.0, 0.0], [0.0, 11.3, 0.0], [0.0, 0.0, 7.745]], "symbols": ["Al", "As", "Ga", "P", "Ga", "As", "Al", "P", "Al", "P", "Ga", "P", "Al", "As", "Ga", "As", "Ga", "P", "Al", "P", "Ga", "As", "Al", "As", "Al", "P", "Ga", "P", "Ga", "P", "Al", "As"], "positions_A": [[0.0, 0.0, 0.968], [0.0, 1.412, 2.904], [1.998, 2.825, 2.904], [1.998, 4.238, 0.968], [0.0, 0.0, 4.841], [0.0, 1.412, 6.777], [1.998, 2.825, 6.777], [1.998, 4.238, 4.841], [0.0, 5.65, 0.968], [0.0, 7.062, 2.904], [1.998, 8.475, 2.904], [1.998, 9.888, 0.968], [0.0, 5.65, 4.841], [0.0, 7.062, 6.777], [1.998, 8.475, 6.777], [1.998, 9.888, 4.841], [3.995, 0.0, 0.968], [3.995, 1.412, 2.904], [5.993, 2.825, 2.904], [5.993, 4.238, 0.968], [3.995, 0.0, 4.841], [3.995, 1.412, 6.777], [5.993, 2.825, 6.777], [5.993, 4.238, 4.841], [3.995, 5.65, 0.968], [3.995, 7.062, 2.904], [5.993, 8.475, 2.904], [5.993, 9.888, 0.968], [3.995, 5.65, 4.841], [3.995, 7.062, 6.777], [5.993, 8.475, 6.777], [5.993, 9.888, 4.841]]}, "structure_after_relaxing": {"cell_A": [[7.99, 0.0, 0.0], [0.0, 11.3, 0.0], [0.0, 0.0, 7.753]], "symbols": ["Al", "As", "Ga", "P", "Ga", "As", "Al", "P", "Al", "P", "Ga", "P", "Al", "As", "Ga", "As", "Ga", "P", "Al", "P", "Ga", "As", "Al", "As", "Al", "P", "Ga", "P", "Ga", "P", "Al", "As"], "positions_A": [[0.008, -0.102, 0.973], [0.007, 1.435, 2.879], [2.05, 2.847, 2.9], [2.01, 4.272, 0.984], [0.0, -0.008, 4.843], [0.009, 1.434, 6.815], [2.0, 2.894, 6.791], [2.011, 4.271, 4.831], [0.005, 5.602, 1.017], [0.007, 7.065, 2.884], [2.002, 8.419, 2.859], [2.014, 9.87, 0.984], [0.046, 5.656, 4.793], [0.008, 7.065, 6.801], [2.052, 8.461, 6.833], [2.012, 9.876, 4.832], [3.985, -0.049, 1.018], [3.99, 1.432, 2.883], [5.942, 2.817, 2.859], [5.979, 4.277, 0.985], [3.994, 0.034, 4.794], [3.987, 1.434, 6.805], [5.991, 2.859, 6.833], [5.981, 4.274, 4.832], [3.989, 5.64, 0.974], [3.987, 7.061, 2.886], [5.987, 8.413, 2.868], [5.975, 9.871, 0.982], [3.951, 5.695, 4.84], [3.988, 7.057, 6.805], [5.939, 8.45, 6.829], [5.977, 9.876, 4.836]]}}, "second_layer": {"material": "Zn0.125Cd0.25Mg0.625S", "cell": "one special quasirandom structure of 32 atoms", "unstrained_a_by_Vegards_law_A": 5.666, "mean_strain_in_plane_percent": -0.28, "strain_along_growth_axis_percent": 0.26, "mean_tensile_stress_in_plane_GPa": -0.3, "mean_bond_lengths_A": {"Cd–S": 2.528, "Mg–S": 2.441, "Zn–S": 2.356}, "band_gap_eV": {"HSE06": 3.575, "HSE06 with spin–orbit coupling": 3.559}, "HSE06_valleys_above_conduction_edge_eV": {"Γ": [0.0], "X": [1.01, 1.02, 0.98], "Δ": [1.18, 1.19, 1.15], "L": [1.64, 1.62, 1.7, 1.67]}, "splitting_of_top_two_valence_bands_from_its_parents_under_this_strain_eV": 0.017, "small_cells_own_highest_level_above_the_valence_edge_eV": 0.026, "structure_before_relaxing": {"cell_A": [[7.99, 0.0, 0.0], [0.0, 11.3, 0.0], [0.0, 0.0, 8.027]], "symbols": ["Zn", "S", "Cd", "S", "Cd", "S", "Cd", "S", "Mg", "S", "Cd", "S", "Mg", "S", "Mg", "S", "Mg", "S", "Zn", "S", "Mg", "S", "Mg", "S", "Mg", "S", "Mg", "S", "Mg", "S", "Mg", "S"], "positions_A": [[0.0, 0.0, 1.003], [0.0, 1.412, 3.01], [1.998, 2.825, 3.01], [1.998, 4.238, 1.003], [0.0, 0.0, 5.017], [0.0, 1.412, 7.023], [1.998, 2.825, 7.023], [1.998, 4.238, 5.017], [0.0, 5.65, 1.003], [0.0, 7.062, 3.01], [1.998, 8.475, 3.01], [1.998, 9.888, 1.003], [0.0, 5.65, 5.017], [0.0, 7.062, 7.023], [1.998, 8.475, 7.023], [1.998, 9.888, 5.017], [3.995, 0.0, 1.003], [3.995, 1.412, 3.01], [5.993, 2.825, 3.01], [5.993, 4.238, 1.003], [3.995, 0.0, 5.017], [3.995, 1.412, 7.023], [5.993, 2.825, 7.023], [5.993, 4.238, 5.017], [3.995, 5.65, 1.003], [3.995, 7.062, 3.01], [5.993, 8.475, 3.01], [5.993, 9.888, 1.003], [3.995, 5.65, 5.017], [3.995, 7.062, 7.023], [5.993, 8.475, 7.023], [5.993, 9.888, 5.017]]}, "structure_after_relaxing": {"cell_A": [[7.99, 0.0, 0.0], [0.0, 11.3, 0.0], [0.0, 0.0, 8.034]], "symbols": ["Zn", "S", "Cd", "S", "Cd", "S", "Cd", "S", "Mg", "S", "Cd", "S", "Mg", "S", "Mg", "S", "Mg", "S", "Zn", "S", "Mg", "S", "Mg", "S", "Mg", "S", "Mg", "S", "Mg", "S", "Mg", "S"], "positions_A": [[-0.035, -0.004, 1.009], [-0.111, 1.403, 2.9], [1.993, 2.814, 2.998], [1.994, 4.356, 1.005], [-0.033, 0.006, 5.017], [-0.063, 1.367, 7.151], [1.998, 2.814, 7.048], [1.995, 4.325, 5.022], [-0.049, 5.653, 0.989], [-0.076, 7.023, 3.001], [1.987, 8.482, 2.994], [1.938, 10.005, 0.959], [-0.041, 5.649, 5.008], [-0.016, 7.057, 7.021], [1.996, 8.468, 7.058], [2.064, 9.903, 5.084], [4.024, 0.02, 1.02], [4.115, 1.425, 3.013], [6.006, 2.827, 2.999], [5.988, 4.18, 1.063], [4.036, 0.024, 5.008], [4.061, 1.368, 7.032], [5.993, 2.825, 7.056], [6.01, 4.143, 4.97], [4.035, 5.648, 1.006], [4.063, 7.028, 3.001], [5.993, 8.502, 2.987], [6.042, 9.92, 1.002], [4.047, 5.635, 5.006], [4.01, 7.048, 7.035], [5.994, 8.478, 7.054], [5.927, 9.81, 5.023]]}}, "superlattice_before_relaxing": {"cell_A": [[7.99, 0.0, 0.0], [0.0, 11.3, 0.0], [0.0, 0.0, 31.573]], "symbols": ["Al", "As", "Ga", "P", "Ga", "As", "Al", "P", "Al", "P", "Ga", "P", "Al", "As", "Ga", "As", "Ga", "P", "Al", "P", "Ga", "As", "Al", "As", "Al", "P", "Ga", "P", "Ga", "P", "Al", "As", "Al", "As", "Ga", "P", "Ga", "As", "Al", "P", "Al", "P", "Ga", "P", "Al", "As", "Ga", "As", "Ga", "P", "Al", "P", "Ga", "As", "Al", "As", "Al", "P", "Ga", "P", "Ga", "P", "Al", "As", "Zn", "S", "Cd", "S", "Cd", "S", "Cd", "S", "Mg", "S", "Cd", "S", "Mg", "S", "Mg", "S", "Mg", "S", "Zn", "S", "Mg", "S", "Mg", "S", "Mg", "S", "Mg", "S", "Mg", "S", "Mg", "S", "Zn", "S", "Cd", "S", "Cd", "S", "Cd", "S", "Mg", "S", "Cd", "S", "Mg", "S", "Mg", "S", "Mg", "S", "Zn", "S", "Mg", "S", "Mg", "S", "Mg", "S", "Mg", "S", "Mg", "S", "Mg", "S"], "positions_A": [[0.008, 11.198, 0.973], [0.007, 1.435, 2.879], [2.05, 2.847, 2.9], [2.01, 4.272, 0.984], [0.0, 11.292, 4.843], [0.009, 1.434, 6.815], [2.0, 2.894, 6.791], [2.011, 4.271, 4.831], [0.005, 5.602, 1.017], [0.007, 7.065, 2.884], [2.002, 8.419, 2.859], [2.014, 9.87, 0.984], [0.046, 5.656, 4.793], [0.008, 7.065, 6.801], [2.052, 8.461, 6.833], [2.012, 9.876, 4.832], [3.985, 11.251, 1.018], [3.99, 1.432, 2.883], [5.942, 2.817, 2.859], [5.979, 4.277, 0.985], [3.994, 0.034, 4.794], [3.987, 1.434, 6.805], [5.991, 2.859, 6.833], [5.981, 4.274, 4.832], [3.989, 5.64, 0.974], [3.987, 7.061, 2.886], [5.987, 8.413, 2.868], [5.975, 9.871, 0.982], [3.951, 5.695, 4.84], [3.988, 7.057, 6.805], [5.939, 8.45, 6.829], [5.977, 9.876, 4.836], [0.008, 11.198, 8.726], [0.007, 1.435, 10.632], [2.05, 2.847, 10.653], [2.01, 4.272, 8.737], [0.0, 11.292, 12.596], [0.009, 1.434, 14.568], [2.0, 2.894, 14.544], [2.011, 4.271, 12.584], [0.005, 5.602, 8.77], [0.007, 7.065, 10.637], [2.002, 8.419, 10.612], [2.014, 9.87, 8.737], [0.046, 5.656, 12.546], [0.008, 7.065, 14.554], [2.052, 8.461, 14.586], [2.012, 9.876, 12.585], [3.985, 11.251, 8.771], [3.99, 1.432, 10.636], [5.942, 2.817, 10.612], [5.979, 4.277, 8.738], [3.994, 0.034, 12.546], [3.987, 1.434, 14.558], [5.991, 2.859, 14.586], [5.981, 4.274, 12.585], [3.989, 5.64, 8.727], [3.987, 7.061, 10.639], [5.987, 8.413, 10.621], [5.975, 9.871, 8.735], [3.951, 5.695, 12.593], [3.988, 7.057, 14.558], [5.939, 8.45, 14.582], [5.977, 9.876, 12.589], [7.955, 11.296, 16.515], [7.88, 1.403, 18.406], [1.993, 2.814, 18.504], [1.994, 4.356, 16.511], [7.958, 0.006, 20.523], [7.927, 1.367, 22.657], [1.998, 2.814, 22.554], [1.995, 4.325, 20.528], [7.941, 5.653, 16.495], [7.914, 7.023, 18.507], [1.987, 8.482, 18.499], [1.938, 10.005, 16.465], [7.95, 5.649, 20.514], [7.975, 7.057, 22.527], [1.996, 8.468, 22.564], [2.064, 9.903, 20.59], [4.024, 0.02, 16.526], [4.115, 1.425, 18.519], [6.006, 2.827, 18.505], [5.988, 4.18, 16.569], [4.036, 0.024, 20.514], [4.061, 1.368, 22.538], [5.993, 2.825, 22.562], [6.01, 4.143, 20.476], [4.035, 5.648, 16.512], [4.063, 7.028, 18.507], [5.993, 8.502, 18.493], [6.042, 9.92, 16.508], [4.047, 5.635, 20.512], [4.01, 7.048, 22.541], [5.994, 8.478, 22.56], [5.927, 9.81, 20.529], [7.955, 11.296, 24.549], [7.88, 1.403, 26.44], [1.993, 2.814, 26.538], [1.994, 4.356, 24.545], [7.958, 0.006, 28.557], [7.927, 1.367, 30.69], [1.998, 2.814, 30.587], [1.995, 4.325, 28.562], [7.941, 5.653, 24.529], [7.914, 7.023, 26.541], [1.987, 8.482, 26.533], [1.938, 10.005, 24.498], [7.95, 5.649, 28.548], [7.975, 7.057, 30.56], [1.996, 8.468, 30.598], [2.064, 9.903, 28.623], [4.024, 0.02, 24.559], [4.115, 1.425, 26.553], [6.006, 2.827, 26.539], [5.988, 4.18, 24.602], [4.036, 0.024, 28.548], [4.061, 1.368, 30.571], [5.993, 2.825, 30.596], [6.01, 4.143, 28.509], [4.035, 5.648, 24.546], [4.063, 7.028, 26.541], [5.993, 8.502, 26.526], [6.042, 9.92, 24.541], [4.047, 5.635, 28.546], [4.01, 7.048, 30.574], [5.994, 8.478, 30.594], [5.927, 9.81, 28.563]]}, "superlattice_after_relaxing": {"cell_A": [[7.99, 0.0, 0.0], [0.0, 11.3, 0.0], [0.0, 0.0, 31.573]], "symbols": ["Al", "As", "Ga", "P", "Ga", "As", "Al", "P", "Al", "P", "Ga", "P", "Al", "As", "Ga", "As", "Ga", "P", "Al", "P", "Ga", "As", "Al", "As", "Al", "P", "Ga", "P", "Ga", "P", "Al", "As", "Al", "As", "Ga", "P", "Ga", "As", "Al", "P", "Al", "P", "Ga", "P", "Al", "As", "Ga", "As", "Ga", "P", "Al", "P", "Ga", "As", "Al", "As", "Al", "P", "Ga", "P", "Ga", "P", "Al", "As", "Zn", "S", "Cd", "S", "Cd", "S", "Cd", "S", "Mg", "S", "Cd", "S", "Mg", "S", "Mg", "S", "Mg", "S", "Zn", "S", "Mg", "S", "Mg", "S", "Mg", "S", "Mg", "S", "Mg", "S", "Mg", "S", "Zn", "S", "Cd", "S", "Cd", "S", "Cd", "S", "Mg", "S", "Cd", "S", "Mg", "S", "Mg", "S", "Mg", "S", "Zn", "S", "Mg", "S", "Mg", "S", "Mg", "S", "Mg", "S", "Mg", "S", "Mg", "S"], "positions_A": [[0.004, 11.296, 0.994], [0.007, 1.597, 2.85], [2.045, 3.006, 2.947], [2.007, 4.457, 1.087], [0.0, 11.447, 4.82], [0.008, 1.587, 6.8], [1.999, 3.048, 6.805], [2.011, 4.43, 4.863], [-0.021, 5.708, 1.022], [0.004, 7.22, 2.85], [1.999, 8.583, 2.849], [2.002, 9.997, 0.959], [0.043, 5.808, 4.771], [0.005, 7.22, 6.781], [2.05, 8.619, 6.831], [2.013, 10.03, 4.829], [3.996, 11.297, 1.075], [3.992, 1.594, 2.848], [5.949, 2.985, 2.846], [5.985, 4.393, 0.952], [3.996, 0.192, 4.771], [3.986, 1.59, 6.788], [5.991, 3.014, 6.837], [5.98, 4.424, 4.832], [4.018, 5.716, 1.032], [3.993, 7.224, 2.871], [5.993, 8.576, 2.88], [5.994, 9.994, 0.991], [3.953, 5.853, 4.831], [3.988, 7.217, 6.797], [5.94, 8.608, 6.834], [5.977, 10.033, 4.847], [0.004, 11.357, 8.719], [0.003, 1.595, 10.626], [2.048, 3.005, 10.646], [2.008, 4.432, 8.737], [-0.006, 11.445, 12.586], [0.005, 1.536, 14.582], [1.995, 2.961, 14.449], [2.003, 4.433, 12.574], [0.0, 5.758, 8.752], [0.002, 7.213, 10.621], [1.999, 8.566, 10.61], [2.01, 10.026, 8.738], [0.038, 5.817, 12.539], [-0.01, 7.178, 14.556], [2.02, 8.534, 14.497], [2.008, 10.041, 12.576], [3.986, 11.403, 8.752], [3.989, 1.59, 10.613], [5.939, 2.98, 10.634], [5.977, 4.43, 8.747], [3.993, 0.202, 12.528], [3.969, 1.556, 14.546], [5.977, 2.903, 14.561], [5.979, 4.428, 12.632], [3.989, 5.795, 8.715], [3.987, 7.21, 10.625], [5.986, 8.565, 10.625], [5.976, 10.025, 8.74], [3.949, 5.863, 12.592], [3.992, 7.22, 14.547], [5.957, 8.55, 14.522], [5.972, 10.041, 12.588], [7.969, 11.276, 16.427], [7.876, 1.258, 18.429], [2.001, 2.653, 18.445], [2.007, 4.195, 16.401], [7.955, -0.154, 20.533], [7.928, 1.215, 22.658], [2.002, 2.666, 22.531], [2.004, 4.163, 20.485], [7.956, 5.542, 16.534], [7.924, 6.858, 18.567], [1.993, 8.322, 18.476], [1.933, 9.888, 16.47], [7.958, 5.481, 20.562], [7.977, 6.891, 22.564], [1.99, 8.31, 22.56], [2.059, 9.734, 20.582], [4.005, -0.072, 16.52], [4.112, 1.259, 18.565], [5.995, 2.657, 18.52], [5.974, 4.064, 16.582], [4.028, -0.151, 20.551], [4.063, 1.208, 22.557], [5.991, 2.668, 22.55], [6.004, 4.0, 20.479], [4.024, 5.594, 16.463], [4.068, 6.866, 18.525], [6.004, 8.331, 18.465], [6.042, 9.81, 16.478], [4.043, 5.493, 20.536], [4.008, 6.899, 22.556], [5.999, 8.319, 22.546], [5.925, 9.641, 20.505], [7.955, 11.136, 24.549], [7.881, 1.247, 26.434], [2.004, 2.655, 26.541], [2.003, 4.196, 24.539], [7.956, -0.148, 28.552], [7.953, 1.291, 30.654], [2.032, 2.834, 30.762], [2.002, 4.157, 28.571], [7.949, 5.491, 24.573], [7.924, 6.859, 26.584], [1.999, 8.319, 26.516], [1.943, 9.843, 24.486], [7.96, 5.464, 28.58], [7.986, 6.917, 30.605], [2.012, 8.378, 30.613], [2.062, 9.746, 28.601], [4.027, -0.146, 24.572], [4.115, 1.246, 26.579], [5.996, 2.665, 26.511], [5.988, 4.028, 24.584], [4.027, -0.13, 28.603], [4.045, 1.251, 30.623], [5.978, 2.759, 30.6], [6.006, 3.99, 28.47], [4.038, 5.497, 24.558], [4.075, 6.864, 26.563], [6.005, 8.337, 26.527], [6.043, 9.75, 24.536], [4.042, 5.462, 28.561], [4.003, 6.9, 30.602], [5.982, 8.389, 30.632], [5.922, 9.652, 28.557]]}, "run_times": ["r²SCAN+rVV10 relaxation of a strained layer in VASP, 2 runs (32 atoms): 937 to 3,300 s each on 16 vCPUs (AMD EPYC).", "r²SCAN and HSE06 levels of a strained layer in VASP, 2 runs (32 atoms): 1,274 to 1,657 s each on 16 vCPUs (AMD EPYC).", "r²SCAN levels of a strained layer, without and with spin–orbit coupling, in VASP, 2 runs (32 atoms): 444 to 628 s each on 16 vCPUs (AMD EPYC).", "r²SCAN relaxation of the superlattice in VASP (128 atoms): 2,900 s on 60 vCPUs (AMD EPYC)."]}